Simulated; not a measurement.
{"formula": "LaPtAu4", "space_group": "R3m", "property": "relaxed structure and formation energy", "method": {"name": "r²SCAN", "program": "dft", "known_error": "On alloys and other crystals with few anions or none in our tests, it missed measured formation enthalpies by 0.05 eV per atom and volumes by 1.5% on average. Its competing phases and elements may have used one too. Put on one zero, their energies agreed within 0.13 meV per atom in nine of ten, but about one magnetic run in fifty ended in another state."}, "notes": ["A learned potential took the relaxation's first steps, and DFT finished it. No distortion of lower symmetry was looked for, except any that an order of spins or orbitals brings, so the crystal may be unstable against one.", "The values with spin–orbit coupling rest on a further run, with no atom moved. All the others leave it out.", "The hull is built from a list of measured and predicted phases of these elements, in the same method. Most of those were relaxed by a learned potential and then loosely by DFT, which in a few left the potential's cell as it was.", "In our tests the cohesive energies of 22 transition metals missed by 0.4 eV per atom on average, and a compound carries its elements' errors in proportion.", "The states at the Fermi level are averaged over about 0.1 eV.", "A label such as Au1 counts that element's sites, in the structure's order.", "The formation energy is relative to double hcp La, fcc Pt and fcc Au.", "Our list of phases has no other structure of this formula, so none was compared."], "structure": {"cell": {"a": 5.529, "c": 13.534}, "sites": [["La", "3a", 0, 0, 0], ["Pt", "3a", 0, 0, 0.3725], ["Au", "3a", 0, 0, 0.7478], ["Au", "9b", 0.1676, 0.8324, 0.2051]], "relaxed_in": "r²SCAN", "before_relaxation": {"source": "a calculated one, made by putting other elements into a structure from the Materials Project or the Crystallography Open Database and relaxing it with the learned potential PET-OMat", "space_group": "R3m", "cell": {"a": 5.533, "c": 13.718}, "sites": [["La", "3a", 0, 0, 0], ["Pt", "3a", 0, 0, 0.3717], ["Au", "3a", 0, 0, 0.7489], ["Au", "9b", 0.1674, 0.8326, 0.2045]]}}, "values": {"formation_energy_eV_per_atom": -0.622, "energy_above_hull_meV_per_atom": 11, "cohesive_energy_eV_per_atom": 4.51, "band_gap_eV": 0.0, "states_at_fermi_level_per_eV_per_atom": 0.55, "unenhanced_sommerfeld_coefficient_mJ_per_K2_per_mol_of_atoms": 1.3, "density_g_per_cm3": 15.59, "volume_Å3_per_atom": 19.91, "magnetic_order": "none", "formation_energy_with_spin_orbit_eV_per_atom": -0.615, "band_gap_with_spin_orbit_eV": 0.0, "states_at_fermi_level_with_spin_orbit_per_eV_per_atom": 0.56, "dimensions_of_bonding": 3, "is_polar": true, "nearest_neighbours_Å": {"Au–Au": 2.75, "Pt–Au": 2.75, "La–Au": 3.21}, "neighbours": {"La": "13 Au at 3.21 to 3.41 Å and 3 Pt at 3.24 Å", "Pt": "9 Au (3 at 2.75, 3 at 2.78 and 3 at 3.24 Å) and 3 La at 3.24 Å [icosahedron]", "Au1": "9 Au (6 at 3.23 and 3 at 3.25 Å), 3 Pt at 3.24 Å and 4 La (3 at 3.38 and 1 at 3.41 Å)", "Au2": "7 Au (4 at 2.75 to 2.78 and 3 at 3.23 to 3.25 Å), 2 Pt at 2.75 and 2.78 Å and 3 La (1 at 3.21 and 2 at 3.26 Å) [icosahedron]"}, "lowest_mixture_of_other_formulas": [{"formula": "LaPt2Au3", "space_group": "Imm2", "share_of_atoms": 0.5, "formation_energy_eV_per_atom": -0.707, "structure_is_by_analogy": true}, {"formula": "LaAu6", "space_group": "C2/c", "share_of_atoms": 0.336, "formation_energy_eV_per_atom": -0.484, "structure_is_by_analogy": true}, {"formula": "La14Au51", "space_group": "P-6", "share_of_atoms": 0.164, "formation_energy_eV_per_atom": -0.712, "structure_is_from": "the Materials Project"}], "energy_above_that_mixture_meV_per_atom": 11}, "notes_on_the_results": {"notes": ["No lower state came from starting with parallel spins."]}, "run_times": {"relaxation_and_ground_state": ["The learned potential PET-MAD, first guess at the structure, which DFT may not use (6 atoms): 16 s on 4 vCPUs (AMD EPYC).", "r²SCAN single point, 5 runs (6 atoms): from 11 s (320 k-points, light settings) to 21 s (9×9×9 k-mesh) on 4 vCPUs (AMD EPYC), summing to 77 s.", "r²SCAN relaxation (6 atoms, 7×7×7 k-mesh, 6 steps): 27 s on 4 vCPUs (AMD EPYC).", "r²SCAN relaxation (6 atoms, 9×9×9 k-mesh, 4 steps): 12 s on 16 vCPUs (AMD EPYC).", "r²SCAN single point with band energies (6 atoms, 7×7×7 k-mesh, bands at 189 k-points): 37 s on 4 vCPUs (AMD EPYC).", "r²SCAN single point with density of states (6 atoms, 243 k-points, 1,944-point k-mesh for the density of states): 19 s on 4 vCPUs (AMD EPYC).", "r²SCAN+SOC single point with density of states (6 atoms, 243 k-points, 1,944-point k-mesh for the density of states): 41 s on 16 vCPUs (AMD EPYC).", "Together these used 26 vCPU-minutes."]}}